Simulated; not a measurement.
{"property": "formation energy and charge levels of a defect in a 2D semiconductor or insulator", "host": "monolayer PtSe₂ (1T)", "formula": "PtSe2", "defect": "Pd on a site of Pt beside an adatom of H", "symbol": "Pd_Pt–H_ad", "series": ["Atoms on a site of Pt, beside an adatom of H, in monolayer PtSe₂, with what is put in changing", "Monolayers with Pd on the site of a cation beside H as an adatom, with the host changing"], "method": "Plane-wave PAW DFT in our DFT code, on a free-standing monolayer that repeats only in its plane, with no symmetry and no vibrations. r²SCAN+rVV10 made 104 rough relaxations in a cell of 36 sites at one k-point, from different sites, remade bonds, random moves and net spins, and from the lowest neutral shapes among 120 relaxations in a learned potential. The search had no starts from the learned potential PET-MAD. In 3,051 other cases its starts gave a neutral form over 0.1 eV (4% of a typical gap) below the other first starts' in 1.0%, and such a form of another defect in 2.4%. That test covered only neutral states. r²SCAN+rVV10 relaxed the lowest few at each charge in the main cell of 75 sites at Γ, and HSE06, which has no dispersion here, relaxed the lowest few of those, and each charge's shape at the next. r²SCAN+rVV10 also tried HSE06's lowest. rev-vdW-DF2 relaxed only r²SCAN+rVV10's lowest, or failing that HSE06's. Each of these three functionals has its own lattice, which is held. Forces were brought under 0.025 eV/Å. The charges from −2 to +2 were tried. The screened hybrid is a single point on HSE06's structure. It is r²SCAN with a share of exact exchange that follows the sheet's calculated screening, from 6% at short range to 100% at long range. Spin–orbit coupling is only in the values that name it, which are single points with any moment along the normal. Each listed charge's lowest state in the main cell was tested by our DFT code's search for lower electronic states. A charged cell is corrected to a lone defect by our own form of the dielectric-slab correction (after Komsa and others, Phys. Rev. X 4, 031044), with r²SCAN+rVV10's static polarisabilities and the far atoms' potentials. The large cell has 192 sites.", "lab_check_and_known_error": "This kind missed its lab check for levels, sites and ionisation energies, and passed it for the type of doping. The levels were measured by tunnelling in Mo and W dichalcogenides on substrates, while these sheets are free, and are themselves uncertain by 0.1 to 0.35 eV. With spin–orbit shifts added, HSE06's one-electron levels missed 21 measured depths by 0.30 eV on average (14% of the gap, against a mark of 10%), mostly by being shallower, and ordered 87% of clearly different pairs rightly. Its charge transition levels missed 12 by 0.29 eV (15%), the screened hybrid's by 0.27 (14%), and both ordered only 55% rightly. HSE06 had the measured type of doping in 24 of 26 cases, and the site, shape or spin in 10 of 14, some of them measured on thicker crystals, and two hosts' ionisation energies missed by 3% on average. Before doubtful measurements were set aside those were 25 of 29, 10 of 15 and, for three hosts, 6%. No formation energy was checked against a measurement. In r²SCAN+rVV10, and mostly in Mo and W dichalcogenides, a cell about twice as large moved formation energies and levels by 0.02 eV on average (under 1% of the mean energy or gap), though a shallow carrier's can move by 0.2. In that functional VASP repeated 49 formation energies to 0.02 eV on average (0.7% of their mean size), and 99 levels to under 0.01 eV (0.3% of the gap). In 59 cases from across this kind, a search with three times the starts found an HSE06 state that was over 0.1 eV lower (4% of a typical gap) at 10 of 195 charges, by up to 0.85 eV, though at none in a Mo or W dichalcogenide.", "definitions": "A defect counts as named while its guests stay near their sites and no other atom leaves its own by most of a bond. Other defects of the same atoms, such as swaps, weren't searched in full. Charge transition levels are thermodynamic, between the lowest shapes and spins found at each charge, and include the weakly screened energy of charging a sheet in vacuum. Of the band gaps, only the screened hybrid's and G₀W₀'s have that energy too, so a level just beyond another method's edge (a negative depth) can be inside a free sheet's gap. The screened hybrid's depths can be a few tenths of an eV too large, as its gap is mostly wider than G₀W₀'s and lacks spin–orbit coupling. A substrate or a dielectric would narrow the gap, and make donors and acceptors shallower. A carrier spreads over the cell if its mean weight on the outer half of the atoms is over 60% of that on all. A charge that is only such a carrier isn't counted, and a method that doesn't hold a charge has no value for its levels. A defect that is positive at mid-gap acts as a donor, and one that is negative as an acceptor, while a neutral one may still be a deep trap. There two charges are given where a level lies within 0.1 eV, and a neutral defect's spread carrier counts as given up. The screening length is 2π times the in-plane polarisability. One-electron levels are Kohn–Sham eigenvalues above that method's valence band, aligned by the far atoms with no charge correction. They're among the ten bands on either side of the last filled one, less those that spread over the cell. Without spin or spin–orbit coupling each holds two electrons. HSE06's solid reservoirs have r²SCAN+rVV10's cells, which are scaled to its own minimum unless they hold layers, chains or molecules. In a limit that is rich in one of the host's elements, the monolayer sets the other's, and no further compound is considered. A method in which the monolayer is unstable against its elements has no such limits. Heights count from the bent sheet, and nearest atoms are in Å from the defect's middle, with z along the normal. Moments are Hirshfeld's. A small v is a vacancy.", "notes": ["HSE06 suits metals poorly, so its formation energies that rest on metallic Pt are less sure, though the levels don't rest on that. In HSE06, r²SCAN+rVV10 and rev-vdW-DF2 that metal has a cohesion of about 4.9, 6.1 and 5.9 eV an atom.", "HSE06 suits metals poorly, so its formation energies that rest on metallic Pd are less sure, though the levels don't rest on that. In HSE06, r²SCAN+rVV10 and rev-vdW-DF2 that metal has a cohesion of about 3.0, 4.4 and 4.0 eV an atom.", "At the charge +2, r²SCAN+rVV10 didn't hold a further hole at the defect.", "In r²SCAN+rVV10 the level to the charge -2 lies well inside the conduction band, and isn't listed."], "host_values": {"lattice_constants_Å": {"HSE06": [3.692], "r²SCAN+rVV10": [3.684], "rev-vdW-DF2": [3.719]}, "bonds_in_HSE06_Å": {"Pt–Se": [2.5]}, "band_gap_eV": {"HSE06": 1.98, "screened hybrid": 2.47, "r²SCAN+rVV10": 1.57, "rev-vdW-DF2": 1.3, "r²SCAN+rVV10 with spin–orbit coupling": 1.4, "G₀W₀ from r²SCAN, on HSE06's structure": 2.35}, "valence_band_from_the_vacuum_eV": {"HSE06": -6.13, "screened hybrid": -6.44, "r²SCAN+rVV10": -5.95, "rev-vdW-DF2": -5.86, "r²SCAN+rVV10 with spin–orbit coupling": -5.75}, "static_screening_length_in_r²SCAN+rVV10_Å": 45.9, "formation_energy_eV_per_formula_unit": {"HSE06": -1.55, "r²SCAN+rVV10": -1.06, "rev-vdW-DF2": -0.88}}, "formation_energy_when_neutral_eV": {"from fcc Pd, H₂ gas and fcc Pt": {"HSE06": 1.08, "r²SCAN+rVV10": 1.03, "rev-vdW-DF2": 1.02, "r²SCAN+rVV10 in the large cell": 1.07}, "on the two limits": "They are lower bounds, since a guest's own compounds with the host's elements may form first, which can raise them by several eV.", "Pt-rich, with Pd from fcc Pd and H from H₂ gas": {"HSE06": 1.08, "r²SCAN+rVV10": 1.03, "rev-vdW-DF2": 1.02}, "Se-rich, with Pd from fcc Pd and H from H₂ gas": {"HSE06": -0.47, "r²SCAN+rVV10": -0.03, "rev-vdW-DF2": 0.15}}, "energy_to_part_it_into_its_two_neutral_defects_eV": {"HSE06": 0.47, "r²SCAN+rVV10": 0.37, "rev-vdW-DF2": 0.3}, "charge_with_the_Fermi_level_at_mid_gap": {"HSE06": "0", "screened hybrid": "0", "r²SCAN+rVV10": "0", "rev-vdW-DF2": "0"}, "charges_stable_within_the_gap": {"HSE06": [1, 0, -1], "screened hybrid": [1, 0, -1]}, "charge_transition_levels": [{"transition": "(+1/0)", "from_the_vacuum_eV": {"HSE06": -5.81, "screened hybrid": -5.81, "r²SCAN+rVV10": -5.77, "rev-vdW-DF2": -5.73, "r²SCAN+rVV10 with spin–orbit coupling": -5.78, "r²SCAN+rVV10 in the large cell": -5.74}, "above_the_valence_band_eV": {"HSE06": 0.32, "screened hybrid": 0.63, "r²SCAN+rVV10": 0.18, "rev-vdW-DF2": 0.14, "r²SCAN+rVV10 with spin–orbit coupling": -0.03, "r²SCAN+rVV10 in the large cell": 0.21}, "below_the_conduction_band_eV": {"HSE06": 1.66, "screened hybrid": 1.85, "r²SCAN+rVV10": 1.39, "rev-vdW-DF2": 1.17, "r²SCAN+rVV10 with spin–orbit coupling": 1.42, "r²SCAN+rVV10 in the large cell": 1.36}}, {"transition": "(0/-1)", "from_the_vacuum_eV": {"HSE06": -4.63, "screened hybrid": -4.6, "r²SCAN+rVV10": -4.59, "rev-vdW-DF2": -4.69, "r²SCAN+rVV10 with spin–orbit coupling": -4.59, "r²SCAN+rVV10 in the large cell": -4.56}, "above_the_valence_band_eV": {"HSE06": 1.5, "screened hybrid": 1.84, "r²SCAN+rVV10": 1.36, "rev-vdW-DF2": 1.17, "r²SCAN+rVV10 with spin–orbit coupling": 1.17, "r²SCAN+rVV10 in the large cell": 1.39}, "below_the_conduction_band_eV": {"HSE06": 0.47, "screened hybrid": 0.63, "r²SCAN+rVV10": 0.21, "rev-vdW-DF2": 0.14, "r²SCAN+rVV10 with spin–orbit coupling": 0.23, "r²SCAN+rVV10 in the large cell": 0.18}}], "agreement_of_the_methods": "HSE06, r²SCAN+rVV10 and rev-vdW-DF2 agree on the sign of the formation energy from the elements, and span 0.06 eV, or 6% of the largest. HSE06, screened hybrid, r²SCAN+rVV10 and rev-vdW-DF2 agree on its charge at mid-gap. From the vacuum, the 4 functionals' (+1/0) levels span 0.08 eV, or 4% of HSE06's gap. From the vacuum, the 4 functionals' (0/-1) levels span 0.10 eV, or 5% of HSE06's gap.", "states": [{"charge": 1, "method": "HSE06", "net_spin_μB": 0, "structure": "One Pd lies 0.05 Å along the normal and 0.06 Å sideways from a site of Pt, with 6 Se at 2.44, 2.49 (×2), 2.51 and 2.54 (×2) Å. One H lies 1.41 Å beyond the sheet's outer plane of atoms, in line with a site of Se along the normal, with 1 Se at 1.48 Å. The Pd and the H are 3.56 Å apart.", "Bader_charges_e": ["Pd +0.26", "H -0.02"], "one_electron_levels_in_the_gap_eV": {"HSE06": ["1.42: empty, 60% on Se, 24% on Pd, 12% on Pt", "1.70: empty, 65% on Se, 21% on Pd, 14% on Pt"], "r²SCAN+rVV10 with spin–orbit coupling": ["0.77 (×2): empty", "1.06 (×2): empty", "1.32 (×2): empty"]}, "charge_correction_eV": 0.78, "nearest_atoms": ["Pd 1.03 0.60 0.09", "H -1.03 -0.60 2.74", "Se -0.88 -0.51 1.27", "Se 2.80 1.61 -1.25", "Se 0.99 -1.56 -1.25", "Se -0.86 1.64 -1.25", "Se 1.01 2.73 1.35", "Se 2.87 -0.49 1.35", "Pt -0.87 -2.67 0.06", "Pt -2.75 0.58 0.06", "Pt 4.69 0.57 0.01", "Pt 2.84 3.77 0.01", "Pt -0.86 3.77 0.05", "Pt 2.84 -2.63 0.05", "Se -4.59 -0.50 1.34", "Se -2.73 -3.73 1.34"], "next_states_found": [{"higher_by_eV": {"HSE06": 0.18}, "net_spin_μB": 0, "structure": "One Pd lies on a site of Pt, with 5 Se at 2.42 and 2.49 (×4) Å. From it, that site's other neighbours are 1 Se at 3.14 Å. One H lies 1.77 Å along the normal and 1.10 Å sideways from a site of Pt, with 1 Se at 1.49 Å. The Pd and the H are 2.16 Å apart."}]}, {"charge": 0, "method": "HSE06", "net_spin_μB": 1, "structure": "One Pd lies 0.09 Å along the normal and 0.08 Å sideways from a site of Pt, with 6 Se at 2.47 (×4), 2.62 and 3.02 Å. One H lies 1.16 Å beyond the sheet's outer plane of atoms, leaning from its nearest atom, with 1 Se at 1.49 Å. The Pd and the H are 4.50 Å apart.", "largest_moments_μB": ["Se 0.43", "Pd 0.30"], "Bader_charges_e": ["Pd +0.23", "H -0.07"], "one_electron_levels_in_the_gap_eV": {"HSE06": ["0.21: up, filled, 72% on Se, 17% on Pd, 10% on Pt", "1.49: down, empty, 61% on Se, 24% on Pd, 13% on Pt"], "r²SCAN+rVV10 with spin–orbit coupling": ["0.24: filled", "0.89: empty"]}, "nearest_atoms": ["Pd 1.59 0.92 -0.04", "H -1.59 -0.92 2.56", "Se -0.58 -0.33 1.65", "Se 1.45 -1.26 -1.20", "Se -0.36 1.89 -1.20", "Se 1.57 3.01 1.28", "Se 3.39 -0.14 1.28", "Se 3.51 2.03 -1.44", "Se -2.22 -3.44 1.39", "Se -4.09 -0.20 1.39", "Pt -0.37 -2.33 0.15", "Pt -2.21 0.85 0.15", "Pt 5.23 0.90 -0.05", "Pt 3.39 4.08 -0.05", "Pt -0.32 4.06 0.03", "Pt 3.35 -2.31 0.03", "Pt -4.05 -2.34 0.08", "Se -2.19 -1.26 -1.18"], "next_states_found": [{"higher_by_eV": {"HSE06": 0.09}, "net_spin_μB": 1, "structure": "One Pd lies 0.07 Å along the normal and 0.10 Å sideways from a site of Pt, with 5 Se at 2.48 (×4) and 2.61 Å. From it, that site's other neighbours are 1 Se at 3.27 Å. One H lies 1.53 Å along the normal and 1.14 Å sideways from a site of Pt, with 1 Se at 1.50 Å. The sheet bends by 0.2 Å across the cell. The Pd and the H are 2.07 Å apart."}]}, {"charge": -1, "method": "HSE06", "net_spin_μB": 0, "structure": "One Pd lies 0.10 Å along the normal and 0.05 Å sideways from a site of Pt, with 6 Se at 2.46 (×4), 2.93 and 2.99 Å. One H lies 1.10 Å beyond the sheet's outer plane of atoms, leaning from its nearest atom, with 1 Se at 1.50 Å. The sheet bends by 0.2 Å across the cell. The Pd and the H are 4.50 Å apart.", "Bader_charges_e": ["Pd +0.18", "H -0.11"], "one_electron_levels_in_the_gap_eV": {"HSE06": ["0.10: filled, 86% on Se, 9% on Pt, 5% on Pd", "0.82: filled, 71% on Se, 17% on Pd, 11% on Pt"], "r²SCAN+rVV10 with spin–orbit coupling": ["0.75 (×2): filled"]}, "charge_correction_eV": 0.72, "nearest_atoms": ["Pd 1.59 0.92 -0.09", "H -1.59 -0.92 2.50", "Se -0.53 -0.31 1.62", "Se 1.62 3.00 1.20", "Se 3.41 -0.10 1.20", "Se 1.46 -1.26 -1.22", "Se -0.36 1.89 -1.22", "Se -2.20 -3.42 1.41", "Se -4.07 -0.20 1.41", "Se 3.75 2.17 -1.62", "Pt -0.35 -2.32 0.15", "Pt -2.19 0.86 0.15", "Pt -0.30 4.07 0.01", "Pt 3.37 -2.29 0.01", "Pt 5.27 0.92 -0.09", "Pt 3.43 4.10 -0.09", "Pt -4.03 -2.32 0.09", "Se -2.17 -1.25 -1.17"]}], "lowest_neutral_shapes_of_the_search": [{"method": "r²SCAN+rVV10, roughly, in the small cell", "above_the_lowest_eV": 0.0, "net_spin_μB": 1, "structure": "One Pd lies 0.10 Å along the normal and 0.07 Å sideways from a site of Pt, with 6 Se at 2.48 (×4), 2.61 and 2.96 Å. One H lies 1.16 Å beyond the sheet's outer plane of atoms, leaning from its nearest atom, with 1 Se at 1.50 Å. The Pd and the H are 4.45 Å apart."}, {"method": "r²SCAN+rVV10, roughly, in the small cell", "above_the_lowest_eV": 0.02, "net_spin_μB": 1, "structure": "One Pd lies 0.06 Å along the normal and 0.11 Å sideways from a site of Pt, with 1 H at 1.92 Å and 5 Se at 2.50 (×4) and 2.58 Å. From it, that site's other neighbours are 1 Se at 3.20 Å. One H lies 1.43 Å along the normal and 1.07 Å sideways from a site of Pt, with 1 Se at 1.53 Å and 1 Pd at 1.92 Å. The Pd and the H are 1.92 Å apart."}, {"method": "r²SCAN+rVV10, roughly, in the small cell", "above_the_lowest_eV": 0.35, "net_spin_μB": 1, "structure": "One Pd lies 0.07 Å along the normal from a site of Pt, with 6 Se at 2.50 (×2), 2.51 (×2) and 2.54 (×2) Å. One H lies 1.16 Å beyond the sheet's outer plane of atoms, leaning from its nearest atom, with 1 Se at 1.50 Å. Of the host's atoms, these have drawn apart: Pt–Se from 2.51 to 3.01 Å. The Pd and the H are 3.07 Å apart."}], "run_times": ["r²SCAN+rVV10 single point in our DFT code (36 atoms): 16 s on 4 vCPUs (AMD EPYC).", "r²SCAN+rVV10 rough relaxations of the search, up to eight in turn, in our DFT code, 20 runs (37 atoms): 79 to 1,564 s each on 4 vCPUs (AMD EPYC 9755).", "relaxations with a learned potential, and not DFT (37 atoms): 4 s on one shared H100.", "r²SCAN+rVV10 single point in our DFT code, 5 runs (75 to 76 atoms): 33 to 162 s each on 16 vCPUs (AMD EPYC, AMD EPYC 9755).", "r²SCAN+rVV10 relaxation in our DFT code, 12 runs (76 atoms): 124 to 393 s each on 16 vCPUs (AMD EPYC 9755, Intel Xeon 6975P-C).", "HSE06 single point in our DFT code (75 atoms): 195 s on 16 vCPUs (AMD EPYC).", "HSE06 relaxation in our DFT code, 9 runs (76 atoms): 13 to 31 s each on one H100.", "HSE06 search for a lower electronic state in our DFT code, 4 runs (76 atoms): 34 to 52 s each on one H100.", "r²SCAN+rVV10 search for a lower electronic state in our DFT code, 4 runs (76 atoms): 317 to 989 s each on 16 vCPUs (AMD EPYC 9755).", "screened hybrid single point in our DFT code (75 atoms): 23 s on one H200.", "screened hybrid single point with a search for a lower electronic state in our DFT code, 3 runs (76 atoms): 39 to 77 s each on one H100.", "rev-vdW-DF2 single point in our DFT code (75 atoms): 33 s on 16 vCPUs (AMD EPYC).", "rev-vdW-DF2 relaxation with a search for a lower electronic state in our DFT code, 3 runs (76 atoms): 105 to 348 s each on 16 vCPUs (AMD EPYC 9755).", "r²SCAN+rVV10 spin–orbit single point in our DFT code (75 atoms): 12 s on one H100.", "r²SCAN+rVV10 spin–orbit single point with a search for a lower electronic state in our DFT code, 3 runs (76 atoms): 19 to 42 s each on one H100.", "r²SCAN+rVV10 single point in our DFT code (192 atoms): 16 s on one H200.", "r²SCAN+rVV10 relaxation in our DFT code, 3 runs (193 atoms): 22 to 39 s each on one H100."]}